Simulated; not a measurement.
{"formula": "CdMn5Br12", "space_group": "C2/m", "property": "refractive index and optical absorption", "method": {"name": "r²SCAN+U+rVV10 by independent particles, moved to HSE06's gap, without excitons, local fields, phonons or spin–orbit coupling", "program": "dft", "known_error": "We have no test on magnets, and in our tests on 54 other crystals with direct gaps over 1.2 eV, it missed the refractive index measured below the gap by 3% on average."}, "notes": ["In a magnet one shift for all transitions is crude, and those within an ion's own shell, which colour many such crystals, are missing. Local fields would lower the index and the absorption most for light polarised perpendicular to its layers. In our tests on four layered semiconductors, that index less the one within the layers was 0.2 to 0.6 too high, so a large birefringence may be half the real one, and a small one many times too small or of the wrong sign.", "The onsets share the error of HSE06's gap. We have no test on such salts of divalent manganese, and in our tests on ten ionic halides without moments, to which it gave 4 to 6 eV, HSE06 was 1.1 to 2.6 eV narrower than the measured band gap.", "The remaining notes are on the crystal's structure and ground state.", "In our tests on five chlorides and bromides, the gap in r²SCAN with a U was up to 1.5 eV too narrow.", "r²SCAN+U+rVV10 can choose the wrong magnetic order, or give one to a crystal that really has none."], "caution": "The crystal's structure or ground state is in some doubt; see the notes after the results.", "structure": {"cell": {"a": 6.724, "b": 11.646, "c": 12.723, "beta": 100.14}, "sites": [["Cd", "2a", 0, 0, 0], ["Mn", "2d", 0, 0.5, 0.5], ["Mn", "4g", 0, 0.3334, 0], ["Mn", "4h", 0, 0.1667, 0.5], ["Br", "4i", 0.2066, 0, 0.6205], ["Br", "4i", 0.3831, 0, 0.1232], ["Br", "8j", 0.2068, 0.3334, 0.6204], ["Br", "8j", 0.13, 0.171, 0.8768]], "relaxed_in": "r²SCAN+U+rVV10 (U = 1.7 eV on Mn)", "starting_structure": "a guess, made by putting other elements into another crystal's structure, and relaxing or resizing it with learned potentials"}, "values": {"refractive_index_at_long_wavelengths": 1.96, "electronic_permittivity": 3.83, "refractive_index_at_589_nm": 2.0, "refractive_index_at_589_nm_by_polarisation": {"perpendicular to the ab plane": 1.97, "along a": 2.02, "along b": 2.02}, "birefringence_at_long_wavelengths": 0.043, "birefringence_at_589_nm": 0.048, "abbe_number": 29, "onset_of_direct_absorption_at_1_per_μm_eV": 4.67, "onset_above_band_gap_eV": 0.53, "onset_of_direct_absorption_at_10_per_μm_eV": 5.45, "direct_absorption_at_589_nm_per_μm": 0, "efficiency_of_an_ideal_solar_cell_0.5_μm_thick_by_direct_absorption_percent": 0.0}, "ground_state": {"method": "r²SCAN+U+rVV10", "program": "dft", "energy_above_hull_meV_per_atom": 1, "magnetic_order": "ferrimagnetic", "kind_of_order_is_decided_in_this_method": false}, "notes_on_the_results": {"notes": ["Every transition is moved up by 0.64 eV, which makes the least direct gap 4.14 eV, as in HSE06. That is also its band gap. The calculated cell is nearly 3 copies of a smaller one, whose bands it folds together, so the least direct gap here may be an indirect gap of that smaller cell.", "The transition across r²SCAN+U+rVV10's least direct gap, at Γ in this cell's folded zone, is forbidden or nearly so: its Kane energy 2|p|²/m is under 0.01 eV. The first transition at that point whose mean Kane energy is 1 eV or more lies 0.72 eV higher.", "Direct absorption that is under 1 per μm, but can still matter in a thick piece, begins at the least direct gap of 4.14 eV.", "Some polarisation reaches 1 per μm at 4.54 eV, and at 4.86 eV all of them do, a spread of 0.32 eV. The first polarisation lies perpendicular to the ab plane and the last along a, 88° apart.", "Up to 11 eV, the mean ε₂, smoothed by 0.1 eV, has peaks of 6.5 at 7.6 eV and 5.2 at 9.4 eV.", "The remaining notes are on the crystal's structure and ground state.", "The magnetic order is undecided, since the lowest states are too close to rank with confidence."]}, "run_times": {"this_property": ["HSE06 single point with band energies (18 atoms, 12 k-points, bands at 6 k-points, spin-polarised): 59 s on 16 vCPUs (Intel Xeon).", "r²SCAN+U+rVV10 single point with independent-particle optics (18 atoms, 96 k-points, 24-point k-mesh for the optics, 205 bands, k·p interpolation between the k-points, spin-polarised): 49 s on 16 vCPUs (AMD EPYC).", "r²SCAN+U+rVV10 single point with independent-particle optics (18 atoms, 96 k-points, 1 k-point for the optics, 63 empty bands, spin-polarised): 2.2 min on 16 vCPUs (Intel Xeon).", "Together these used 63 vCPU-minutes."]}}